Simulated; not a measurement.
{"formula": "Sr2GdCu2GaO7", "space_group": "Ima2", "property": "Mössbauer parameters", "of": {"nucleus": "155Gd"}, "method": {"name": "r²SCAN", "program": "dft", "known_error": "In our tests its isomer shifts missed 17 measured ones by 0.02 mm/s on average, of a range of 0.7."}, "notes": ["The parameters are for atoms at rest. Velocities are for the γ ray of 86.5 keV. They are calculated without the U, on the structure and in the magnetic order that r²SCAN+U gave. The coupling is eQVzz, for the ground level's tabulated quadrupole moment Q of +1270 mb (Stone, IAEA, INDC(NDS)-0833, 2021).", "The isomer shift is against a source in SmPd₃, from the density at the nucleus by a straight line that is fitted to the measured shifts of 17 sites. Thirteen of those sites are in closely related silicides, and none is in an oxide. In our tests on three metals, Vzz was 0.4 to 1.6 times the measured one.", "Spin–orbit coupling is left out, which can move the gradients at and beside Gd. In our tests it moved some heavy elements' by next to nothing, and Bi's in Bi₂Se₃ by over half.", "The gradients are those of the magnetic state, whose order, uneven filling of the orbitals or slight distortion can give a site a gradient or an asymmetry that the structure's symmetry forbids.", "The remaining notes are on the crystal's structure and ground state.", "In our tests on ten oxides and oxychlorides of divalent Cu, the gap in r²SCAN with a U missed measured ones by 0.4 eV on average, and was from 1.0 too narrow to 0.4 too wide.", "r²SCAN+U can choose the wrong magnetic order, or give one to a crystal that really has none."], "caution": "The crystal's structure or ground state is in some doubt; see the notes after the results.", "structure": {"cell": {"a": 22.869, "b": 5.505, "c": 5.407}, "sites": [["Sr", "8c", 0.1512, 0.0163, 0], ["Gd", "4a", 0, 0, -0.0032], ["Cu", "8c", 0.0742, 0.5008, -0.0034], ["Ga", "4b", 0.25, 0.5704, 0.0376], ["O", "4b", 0.25, 0.6209, 0.3848], ["O", "8c", 0.0633, 0.2472, 0.749], ["O", "8c", 0.066, 0.7516, 0.2447], ["O", "8c", 0.1765, 0.0447, 0.4732]], "relaxed_in": "r²SCAN+U (U = 3 eV on Cu)", "starting_structure": "a calculated one from the Open Quantum Materials Database"}, "values": {"sites": {"Gd": {"isomer_shift_mm_per_s": 0.56, "quadrupole_coupling_mm_per_s": -2.91, "Vzz_1e21_V_per_m2": -6.6, "asymmetry": 0.18, "Vzz_axis": "at 40° to its shortest bond (to O)"}}}, "ground_state": {"method": "r²SCAN+U", "program": "dft", "energy_above_hull_meV_per_atom": 0, "magnetic_order": "antiferromagnetic", "kind_of_order_is_decided_in_this_method": false}, "notes_on_the_results": {"notes": ["No hyperfine field is given, since in our tests at Eu and Gd its contact part was 3 to 8 times the whole measured field.", "The remaining notes are on the crystal's structure and ground state.", "The magnetic order is undecided, since the lowest states are too close to rank with confidence.", "In rougher runs, whose k-points may differ, another magnetic order has nearly the lowest one's energy, and a gap in r²SCAN+U that is about 0.3 eV narrower.", "The electrons with a U may settle in several states, and this is the lowest that a search found in this cell."]}, "run_times": {"this_property": ["r²SCAN single point, 2 runs (26 atoms, spin-polarised): 48 s (25 k-points) and 3.8 min (147 k-points) on 16 vCPUs (AMD EPYC).", "r²SCAN single point with electric field gradients (26 atoms, 147 k-points, spin-polarised): 3.1 min on 16 vCPUs (AMD EPYC).", "Together these used 2.1 vCPU-hours."]}}